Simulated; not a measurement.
{"formula": "BaLaAg2", "space_group": "P4/mmm", "property": "optical response and colour of a metal", "method": {"name": "r²SCAN", "program": "dft", "known_error": "In our tests on 21 metals, its reflectance near 633 nm missed the measured one by 4 percentage points in the median, but by 19 to 28 in copper, TiN and AuAl₂, and in an earlier test by 38 in VN."}, "notes": ["The spectrum is that of independent particles, without local fields or spin–orbit coupling. The free electrons' damping isn't calculated, but taken as 0.1 eV. The transitions between bands are smeared by 0.1 eV, and their lifetimes, which would smooth peaks and dips, are left out.", "A reflectance is a flat surface's at normal incidence, and the colour is that of its mirror reflection in daylight. They and ε are means over polarisations. The film is free-standing and has that mean ε, and the sunlight is AM1.5G. The sphere is far smaller than the wavelength, and a value for a range is a mean over photon energy.", "r²SCAN puts the filled d bands of Ag too high, so any transitions from them begin too low, in a true metal by some tenths of an eV. r²SCAN misplaces the f levels of La, so the transitions from or to them are unreliable.", "The lowest plasmon is taken as the first energy at which ε₁ rises through zero with an ε₂ under 2, or under 5 if that zero is sharp. The strongest peak of energy loss can lie far higher. Over 8 eV ε₁ often grazes zero, so the plasmon can be many eV wide, and another zero could have counted. Its energy hasn't been tested against measurement."], "structure": {"cell": {"a": 3.946, "c": 7.928}, "sites": [["Ba", "1a", 0, 0, 0], ["La", "1b", 0, 0, 0.5], ["Ag", "2h", 0.5, 0.5, 0.296]], "relaxed_in": "r²SCAN", "starting_structure": "a calculated one from the Alexandria database"}, "values": {"unscreened_plasma_energy_of_free_electrons_eV": 4.08, "least_unscreened_plasma_energy_over_polarisations_eV": 3.7, "polarisation_of_plasmon_and_onset": "across c", "lowest_plasmon_eV": 9.53, "interband_onset_eV": null, "reflectance_percent": {"450 nm": 42, "550 nm": 44, "633 nm": 44, "650 nm": 43}, "permittivity_at_633_nm": {"ε1": -0.09, "ε2": 11}, "interband_ε2": {"0.5 eV": 46, "0.75 eV": 32, "1 eV": 15, "1.25 eV": 9.4, "1.5 eV": 8.6, "2 eV": 11, "3 eV": 6.9, "5 eV": 4.9}, "plasmonic_quality_−ε1/ε2_at_633_nm": 0.01, "colour_CIELAB": {"L*": 72, "a*": 1, "b*": 2, "C*": 2}, "sunlight_absorbed_by_an_opaque_piece_percent": 45, "daylight_through_a_10_nm_film_percent": 41, "width_of_hyperbolic_range_eV": 0.0, "absorption_of_a_small_sphere_in_water_um2_per_um3": {"400 to 700 nm": 28, "700 to 1350 nm": 11}, "mean_interband_ε2_from_800_to_2500_nm": 20}, "ground_state": {"method": "r²SCAN", "program": "dft", "energy_above_hull_meV_per_atom": 23, "magnetic_order": "none"}, "notes_on_the_results": {"notes": ["The free electrons' plasma energy is 4.08 eV (4.3 across c and 3.7 along c). The plasmon is given for light polarised across c, where the crystal conducts best. That polarisation's ε₁ first rises through zero at 3.31 eV, but with an ε₂ of 5.8 that is too damped to count as a plasmon. The lowest zero that is sharp, or has little loss, is the plasmon at 9.53 eV. By axis, the lowest plasmons are: none under 8 eV (a zero at 3.31 eV is too damped) across c and 6.06 eV (a zero at 1.47 eV is too damped) along c.", "Up to 8 eV, the mean ε₂ of the transitions between bands has a local peak of 11 at 2.0 eV. For light polarised across c, the ε₂ of the transitions between bands is already over 1 at 0.3 eV, the lowest energy that is looked at, so no onset is given. A clear window, in which it stays under 1 just above the plasmon, is looked for only where the plasmon lies under 5 eV.", "At 633 nm, by axis, ε is −0.97 + 10i across c and 1.7 + 12i along c. Depending on the polarisation, it reflects 45% across c and 42% along c, a contrast of 2 points by the unrounded values.", "Between 0.5 and 5 eV, a small sphere of it in water absorbs with its most prominent peak at 3.15 eV, where its cross-section for each volume is 47 μm² per μm³ and ε is −0.91 + 5.6i. By 5 eV that cross-section has risen further, to 76. The sphere's plasmon needs ε₁ near −3.5 and a small ε₂.", "From 3.62 eV to 4.45 eV, ε₁ is negative for one polarisation and positive for another, and that is the widest of several such stretches. But to count as hyperbolic it has to be larger in size than ε₂ in both, and no such range is 0.05 eV wide. Within that stretch it comes nearest at 3.77 eV, where ε is −1.3 + 6.4i across c and 0.90 + 5.8i along c."]}, "run_times": {"this_property": ["r²SCAN single point with independent-particle optics (4 atoms, 486 k-points, 83 bands, k·p interpolation between the k-points): 40 s on 4 vCPUs (AMD EPYC)."]}}